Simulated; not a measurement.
{"formula": "LaTiO3", "space_group": "Pnma", "property": "relaxed structure and formation energy", "method": {"name": "r²SCAN", "program": "dft", "known_error": "On oxides and halides in our tests, it missed measured formation enthalpies by 0.07 eV per atom and volumes by 1% on average."}, "notes": ["A learned potential took the relaxation's first steps, and DFT finished it. No distortion of lower symmetry was looked for, except any that an order of spins or orbitals brings, so the crystal may be unstable against one.", "The hull is built from a list of measured and predicted phases of these elements, in the same method. Most of those were relaxed by a learned potential and then loosely by DFT, which in a few left the potential's cell as it was.", "In our tests the cohesive energies of 22 transition metals missed by 0.4 eV per atom on average, and a compound carries its elements' errors in proportion.", "A label such as O1 counts that element's sites, in the structure's order.", "The formation energy is relative to double hcp La, ω-Ti (lower in r²SCAN than its usual form) and O₂ molecules.", "Without a U, r²SCAN can turn an insulating oxide or halide with moments into a metal.", "r²SCAN can give a metal moments that are too large, or that the real one lacks, and can choose the wrong order."], "caution": "Some of these results are doubtful; see the notes after them.", "values": {"formation_energy_eV_per_atom": -3.522, "energy_above_hull_meV_per_atom": 0, "cohesive_energy_eV_per_atom": 6.95, "band_gap_eV": 0.0, "states_at_fermi_level_per_eV_per_atom": 0.09, "unenhanced_sommerfeld_coefficient_mJ_per_K2_per_mol_of_atoms": 0.22, "density_g_per_cm3": 6.27, "volume_Å3_per_atom": 12.44, "magnetic_order": "antiferromagnetic", "kind_of_order_is_decided_in_this_method": true, "net_moment_μB_per_formula_unit": 0.0, "dimensions_of_bonding": 3, "is_polar": false, "nearest_neighbours_Å": {"Ti–O": 2.01, "La–O": 2.43}, "neighbours": {"La": "10 O (8 at 2.43 to 2.73 and 2 at 3.15 to 3.20 Å) [2 more O at 3.43 Å]", "Ti": "6 O (2 at 2.01, 2 at 2.03 and 2 at 2.05 Å) [TiO₆ octahedron]", "O1": "2 Ti at 2.03 Å (156° apart) and 4 La (2 at 2.43 to 2.53 and 2 at 3.15 to 3.20 Å)", "O2": "2 Ti at 2.01 and 2.05 Å (154° apart) and 3 La (1 at 2.47, 1 at 2.69 and 1 at 2.73 Å)"}, "shortest_distances_of_other_pairs_Å": {"La–Ti": 3.21, "La–La": 3.9, "Ti–Ti": 3.96}, "lowest_mixture_of_other_formulas": [{"formula": "La2TiO5", "space_group": "Pnma", "share_of_atoms": 0.8, "formation_energy_eV_per_atom": -3.678, "structure_is_from": "the Materials Project"}, {"formula": "TiO", "space_group": "P-62m", "share_of_atoms": 0.2, "formation_energy_eV_per_atom": -2.804, "structure_is_from": "the Materials Project"}], "energy_above_that_mixture_meV_per_atom": -18}, "measured": ["Measured at an unlisted temperature: a = 5.616 Å, b = 7.915 Å and c = 5.634 Å (Physical Review B 68, 060401, 2003; COD 1532652). The relaxed volume is 0.7% smaller. In the measured cell, the relaxed fractional coordinates put every atom within 0.03 Å of its measured place.", "The measured band gap is about 0.2 eV, at an unstated temperature, by optical spectroscopy, taken here to be of the form with space group Pnma (quoted by Fritsch et al., Physical Review B, 2001).", "The measured magnetic order is antiferromagnetic, in a G-type pattern, slightly canted, by neutron diffraction, on a single crystal, at low temperature (Keimer et al., arXiv:cond-mat/0002014, 2000).", "The measured ordered moment of its Ti atoms is 0.57 μB, at a low temperature, by neutron diffraction, on a powder (Cwik et al., arXiv:cond-mat/0302087, 2003).", "The measured Néel temperature is 146 K, by SQUID magnetometry, on a nearly stoichiometric sample (Cwik et al., arXiv:cond-mat/0302087, 2003).", "The measured highest Raman-active phonon that isn't an LO mode is 655 cm⁻¹, at room temperature, by Raman scattering, on an arc-melted bulk sample (Iliev et al., arXiv:physics/0310097, 2003).", "The measured hyperfine field of its Ti atoms is 9.2 T, at 1.5 K, by nuclear magnetic resonance, on a powder (Kiyama and Itoh, arXiv:cond-mat/0308462, 2003).", "A measured gap includes the effects of vibrations and of spin–orbit coupling, which usually narrow it, and an optical one is lower again by the exciton's binding. Where the gap is indirect, a value that isn't said to be direct or indirect may be the lowest direct gap.", "A real order can be non-collinear, or repeat over a longer distance than any of the few arrangements that are calculated.", "An ordered moment that is measured by neutrons includes the orbital part, and in an antiferromagnet is lowered by zero-point fluctuations of the spins, while a calculated one is the spin within a sphere.", "Measured: band gap 0.2 eV (orthorhombic perovskite, Mott gap).", "Measured: band gap 0.2 eV (orthorhombic perovskite, Pbnm).", "Measured: band gap 0.2 eV (300 K, optical conductivity).", "Measured on LaTiO3 (phase not stated): saturation moment per atom 0.0014 μB (4.2 K, weak ferromagnet).", "Measured on LaTiO3 (phase not stated): saturation moment per atom 0.0014 μB (polycrystal, 4.2 K, weak ferromagnet, approximate value).", "Measured: volume 12.52 Å³/atom (diffraction)."], "structure": {"cell": {"a": 5.603, "b": 7.944, "c": 5.588}, "sites": [["La", "4c", 0.0494, 0.25, 0.4932], ["Ti", "4a", 0, 0, 0], ["O", "4c", 0.4937, 0.25, 0.5763], ["O", "8d", 0.2037, 0.5384, 0.7097]], "relaxed_in": "r²SCAN", "before_relaxation": {"source": "a measured one from the Crystallography Open Database", "space_group": "Pnma", "cell": {"a": 5.616, "b": 7.915, "c": 5.634}, "sites": [["La", "4c", 0.0457, 0.25, 0.4916], ["Ti", "4a", 0, 0, 0], ["O", "4c", 0.4913, 0.25, 0.5799], ["O", "8d", 0.2059, 0.5417, 0.7096]]}}, "notes_on_the_results": {"notes": ["The states at the Fermi level are averaged over about 0.1 eV. Its bands overlap so little that this average may be what gives it most of them, so they and the Sommerfeld coefficient are only rough.", "Another structure of this formula, one from the Materials Project in space group Pm-3m, lies 43 meV per atom above the crystal.", "The relaxed crystal is itself among the listed phases, one from the Materials Project, and the Materials Project or the COD lists a sample in its space group.", "Any gap is under 0.05 eV, as the valence and conduction bands touch or nearly do."]}, "run_times": {"relaxation_and_ground_state": ["r²SCAN single point, 2 runs (20 atoms): 22 s (120 k-points, light settings) and 38 s (36 k-points, spin-polarised) on 4 vCPUs (Intel Xeon).", "r²SCAN single point, 24 runs (spin-polarised): from 19 s (20 atoms, 120 k-points, light settings) to 3.6 min (20 atoms, 350 k-points) on 16 vCPUs, summing to 26 min.", "r²SCAN relaxation, 3 runs (20 atoms, 150 k-points, spin-polarised): from 4.3 min (10 steps) to 8.3 min (8 steps) on 16 vCPUs (AMD EPYC), summing to 17 min.", "r²SCAN single point with band energies, 3 runs (20 atoms, 350 k-points, spin-polarised): from 67 s (bands at 15 k-points) to 2.4 min (bands at 267 k-points) on 16 vCPUs (AMD EPYC), summing to 5.6 min.", "Together these used 13 vCPU-hours."]}}